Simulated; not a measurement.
{"title": "Dissociative adsorption, on bare Si(100), with buckled dimers (p(2×2)): SiH₄ dissociates at its bond to H", "sort": "dissociative adsorption", "process": "Steps of this sort occur in chemical vapour and atomic layer deposition. These molecules and this surface are one of many combinations that were calculated for comparison, and need not be a working process.", "equation": "SiH₄ → SiH₃* + H*", "notation": "A star marks what is bound to the surface.", "surface": "bare Si(100), with buckled dimers (p(2×2))", "molecules": ["SiH₄, silane"], "series": [{"series": "on several surfaces: SiH₄ dissociates at its bond to H", "what_changes": "the surface", "here": "bare Si(100), with buckled dimers (p(2×2))"}, {"series": "on bare Si(100), with buckled dimers (p(2×2)): SiL₄ dissociates at its bond to L", "what_changes": "the ligand L", "here": "H"}], "method": {"slab": "The slab was cut from the bulk crystal, with 7 atomic layers and an H-capped back. The lowest 2 layers and their H are held. The cell has r²SCAN+rVV10's own lattice constants. The p(2×2) buckling stands in for the real face's closely related c(4×2). For this record DFT relaxed all but the 32 held atoms of the slab's 72 (Si₅₆H₁₆), in a periodic cell of 10.87 by 10.87 Å at 90° (1.18 nm²) that is 25 Å high. Any DFT that went into making the slab beforehand, as for its lattice constants, was done in our DFT code, another plane-wave PAW code.", "dft": "Plane-wave PAW DFT in VASP 6.6.1, with a cutoff of 500 eV, a 2×2 mesh of k-points shifted from Γ by 0.5 and 0.5 of a step, Gaussian smearing of 0.01 eV and a dipole correction. Each gas is one molecule in a box, at the same cutoff. The PAW datasets are VASP's H_GW and Si, whose projectors are applied in real space on slabs. Structures were converged on r²SCAN+rVV10's own forces, to 0.03 eV/Å unless a doubt says otherwise, by our optimiser, in which a learned potential only chooses the next point. Each energy is then a single point from a fresh start, with its total moment held at a whole number. Where a closed shell on a slab had orbitals that polarise easily, or a narrow gap, a start with opposed moments was tried too, and a triplet if that won, if the gap was narrow or, in r²SCAN+rVV10, if one atom had filled and empty levels close together. A molecule with a small gap was tried at other total moments. Other methods began from r²SCAN+rVV10's moments, and on a slab kept an open shell's total. The lowest state is given, and that search can miss a lower one. The values in HSE06-D3(BJ), rev-vdW-DF2 and RPBE are such single points on r²SCAN+rVV10's structures, and not those methods' own minima or saddles. RPBE has no dispersion term, so can put a state that dispersion binds, as it does a large adsorbed molecule, far too high. Short launches in RPBE start each run, seed its spins, and print the charges of r²SCAN+rVV10's orbitals, which they then hold still. Their energies and forces, of which VASP can warn, aren't used.", "search": "Paths were searched with the potential PET-MAD (PET-MAD-S 1.6, learned from r²SCAN without spin), with D3(BJ) added. From 8 choices of reacting atoms it relaxed 192 poses with the bonds half made, tried to climb from 10 of them to saddles, and drove the bonds from 20 other starts, and found 11 paths, repeats included. The choices were of these sorts: with the molecule's Si brought to a Si atom bonded to three Si, and its H to a Si atom bonded to three Si, across the bond between those; with the molecule's Si brought to a Si atom bonded to three Si, and its H to a Si atom bonded to three Si. A second learned potential made 131 further searches for saddles and relaxed 200 poses of the adsorbed gas. The path that is given began as the second potential's proposal. 6 of the lowest paths were then tried in DFT. The record gives one that runs downhill from the gas if there is one, and otherwise the lowest, preferring those without side reactions. Each saddle has a negative curvature in DFT, and was followed down on both sides. A lower path, or another reaction altogether, may exist. Any barrier between the gas and the path's start wasn't searched for in DFT.", "zero_point_terms": "They are harmonic, from the vibrations of 11 atoms at and around the reacting bonds, with all the others held. Each is for r²SCAN+rVV10's own states, and needn't suit a method whose value is between others. DFT's are from central differences of 0.03 Å, which soften the turning of an X–H, so that a free H₂'s or HF's reads up to about 200i cm⁻¹. "}, "known_errors": ["This sort of step missed our check against measurements. Against 2 measured activation energies of water's and methanol's sticking on Si(001), with zero-point terms added, r²SCAN+rVV10 was off by 0.45 eV on average (123% of their mean size), and too low in each. On the same structures the error was 0.27 eV (74%) in HSE06-D3(BJ), 0.33 eV (92%) in rev-vdW-DF2, 0.15 eV (40%) in RPBE. An apparent activation energy of sticking is only a rough measure of the saddle's energy from the gas. No precursor was checked. These checks, and any counts of repeated searches, are from calculations in our DFT code, another code. On our DFT code's structures for 81 cases, VASP's barriers and energies differed from that code's by a mean 0.016 eV in r²SCAN+rVV10 (1.4% of their mean size), by 0.009 eV or less in HSE06-D3(BJ) and RPBE (under 1%), and by 0.031 eV in rev-vdW-DF2 (3%). In the 38 quickest of 64 cases that were repeated whole, r²SCAN+rVV10's values differed by a median 0.013 eV (1%). But three of those searches ended with another path or site, and had values up to fourfold, or 1.5 eV, apart.", "In 97 random steps of this kind, searched with one potential, a second search with twice the tries found a path more than 0.1 eV lower, or one with no barrier, in 16, where barriers averaged 0.9 eV. Three slower ones hadn't ended, and neither search can find a mechanism that wasn't among its routes.", "In our DFT code, a finer k-mesh moved barriers and reaction energies by under 0.01 eV on average (under 1%), and by 0.17 eV at most.", "Energies are electronic ones, extrapolated to no smearing, with no zero-point, thermal or entropy terms and no spin–orbit coupling. They hold for this slab and coverage, and the slab's size wasn't varied for this case."], "reacting_bonds": {"site_and_mechanism": "with the molecule's Si brought to a Si atom bonded to three Si, and its H to a Si atom bonded to three Si, across the bond between those", "bonds_to_form": ["Si73–Si50", "H74–Si53"], "bonds_to_break": ["Si73–H74"], "bonds_free_to_break_or_stay": ["Si50–Si53"]}, "outcome": "One saddle was found on the path.", "values": [{"quantity": "barrier", "definition": "The energy of the saddle less that of the adsorbed complex. The path itself starts 0.03 eV above the latter, and no barrier between those two was calculated.", "eV": {"r²SCAN+rVV10": 0.25, "HSE06-D3(BJ)": 0.32, "rev-vdW-DF2": 0.33, "RPBE": 0.13}, "agreement": "The slab's 3 methods with dispersion span 0.08 eV, or 32% of r²SCAN+rVV10's value.", "zero_point_term_to_add_eV": {"r²SCAN+rVV10": -0.02}}, {"quantity": "saddle's energy from the gas", "definition": "The energy of the saddle less that of the reactants apart. It's negative where the saddle lies below the gas's level.", "eV": {"r²SCAN+rVV10": -0.19, "HSE06-D3(BJ)": -0.24, "rev-vdW-DF2": -0.1, "RPBE": 0.28}, "agreement": "The slab's 3 methods with dispersion agree on the sign, and span 0.14 eV, or 74% of r²SCAN+rVV10's value. RPBE, without dispersion, has the opposite sign to r²SCAN+rVV10.", "zero_point_term_to_add_eV": {"r²SCAN+rVV10": 0.02}}, {"quantity": "reverse barrier", "definition": "The energy of the saddle less that of the path's end.", "eV": {"r²SCAN+rVV10": 2.05, "HSE06-D3(BJ)": 2.04, "rev-vdW-DF2": 1.92, "RPBE": 1.95}, "agreement": "The slab's 3 methods with dispersion span 0.13 eV, or 6% of r²SCAN+rVV10's value.", "zero_point_term_to_add_eV": {"r²SCAN+rVV10": -0.03}}, {"quantity": "largest rise", "definition": "Each method's own largest rise from one state to a later one, between the reactants and the products, among the states that it calculated. In r²SCAN+rVV10 it's from the adsorbed complex to the saddle.", "eV": {"r²SCAN+rVV10": 0.25, "HSE06-D3(BJ)": 0.32, "rev-vdW-DF2": 0.33, "RPBE": 0.28}, "agreement": "The slab's 3 methods with dispersion span 0.08 eV, or 32% of r²SCAN+rVV10's value.", "zero_point_term_to_add_eV": {"r²SCAN+rVV10": -0.02}}, {"quantity": "adsorption energy", "definition": "The energy of the adsorbed complex less that of the reactants apart. It's negative where the gas binds, before it reacts. Only places near the reacting sites were searched.", "eV": {"r²SCAN+rVV10": -0.44, "HSE06-D3(BJ)": -0.56, "rev-vdW-DF2": -0.43, "RPBE": 0.15}, "agreement": "The slab's 3 methods with dispersion agree on the sign, and span 0.13 eV, or 30% of r²SCAN+rVV10's value. RPBE, without dispersion, has the opposite sign to r²SCAN+rVV10.", "zero_point_term_to_add_eV": {"r²SCAN+rVV10": 0.03}}, {"quantity": "reaction energy", "definition": "The energy of the path's end less that of the reactants apart. It's negative where the step releases energy. The product is the minimum in which this path ends, and may not be the lowest.", "eV": {"r²SCAN+rVV10": -2.24, "HSE06-D3(BJ)": -2.28, "rev-vdW-DF2": -2.02, "RPBE": -1.66}, "agreement": "The slab's 3 methods with dispersion agree on the sign, and span 0.26 eV, or 12% of r²SCAN+rVV10's value. RPBE, without dispersion, has the same sign as r²SCAN+rVV10.", "zero_point_term_to_add_eV": {"r²SCAN+rVV10": 0.05}}, {"quantity": "reaction energy to the lowest product found", "definition": "The same equation's energy, to the lowest product of a separate search over sites and conformers, which a learned potential proposed and DFT relaxed. No path to that product was calculated. This case's series take this value. Its route or site, before it relaxed: with the molecule's Si brought to a Si atom bonded to three Si, and its H to a Si atom bonded to three Si, across the bond between those. In it Si50 is bonded to Si73, Si41, Si42 and Si53; Si53 is bonded to H75, Si44, Si45 and Si50; Si73 is bonded to H76, H74, H77 and Si50; H75 is bonded to Si53.", "eV": {"r²SCAN+rVV10": -2.3, "HSE06-D3(BJ)": -2.34, "rev-vdW-DF2": -2.08, "RPBE": -1.7}, "agreement": "The slab's 3 methods with dispersion agree on the sign, and span 0.26 eV, or 11% of r²SCAN+rVV10's value. RPBE, without dispersion, has the same sign as r²SCAN+rVV10."}], "rate_constants": {"about": "log₁₀ of rates in s⁻¹ over one saddle at one site, by harmonic transition-state theory. Each takes its method's energies, and r²SCAN+rVV10's quantum vibrations of the atoms that the zero-point terms cover, with those under 50 cm⁻¹ raised to that. The spread is that of the methods with dispersion. It isn't the whole error, since tunnelling, other paths, anharmonic motion and the other atoms' entropy are left out. None is given where a barrier is too low for the theory, or from a molecule that the method binds by under 3kT. They haven't been checked against measurements, and aren't rates of growth or etching.", "tables": [{"of": "From the gas over the saddle. It's for a free site and an ideal gas at 1 Torr, and holds while adsorbed molecules mostly desorb again. None is given where they would mostly fill the site.", "rates": [{"celsius": 100, "log10_per_second": {"r²SCAN+rVV10": 4.7, "HSE06-D3(BJ)": null, "rev-vdW-DF2": 3.5, "RPBE": -1.7}}, {"celsius": 200, "log10_per_second": {"r²SCAN+rVV10": 4.3, "HSE06-D3(BJ)": 4.8, "rev-vdW-DF2": 3.3, "RPBE": -0.8}, "spread_in_decades": 1.5}, {"celsius": 300, "log10_per_second": {"r²SCAN+rVV10": 4.0, "HSE06-D3(BJ)": 4.5, "rev-vdW-DF2": 3.2, "RPBE": -0.2}, "spread_in_decades": 1.3}, {"celsius": 400, "log10_per_second": {"r²SCAN+rVV10": 3.8, "HSE06-D3(BJ)": 4.2, "rev-vdW-DF2": 3.2, "RPBE": 0.3}, "spread_in_decades": 1.0}]}, {"of": "From the adsorbed complex over the saddle. The molecule can desorb instead, so this doesn't rank gases by how readily they react.", "rates": [{"celsius": 100, "log10_per_second": {"r²SCAN+rVV10": 8.8, "HSE06-D3(BJ)": 7.9, "rev-vdW-DF2": 7.8, "RPBE": null}, "spread_in_decades": 1.0}, {"celsius": 200, "log10_per_second": {"r²SCAN+rVV10": 9.4, "HSE06-D3(BJ)": 8.8, "rev-vdW-DF2": 8.7, "RPBE": null}, "spread_in_decades": 0.7}, {"celsius": 300, "log10_per_second": {"r²SCAN+rVV10": 9.9, "HSE06-D3(BJ)": 9.3, "rev-vdW-DF2": 9.2, "RPBE": null}, "spread_in_decades": 0.7}, {"celsius": 400, "log10_per_second": {"r²SCAN+rVV10": 10.2, "HSE06-D3(BJ)": 9.7, "rev-vdW-DF2": 9.6, "RPBE": null}, "spread_in_decades": 0.6}]}, {"of": "Backwards from the path's end over the saddle.", "rates": [{"celsius": 100, "log10_per_second": {"r²SCAN+rVV10": -15.2, "HSE06-D3(BJ)": -15.0, "rev-vdW-DF2": -13.4, "RPBE": -13.7}, "spread_in_decades": 1.8}, {"celsius": 200, "log10_per_second": {"r²SCAN+rVV10": -9.4, "HSE06-D3(BJ)": -9.2, "rev-vdW-DF2": -8.0, "RPBE": -8.2}, "spread_in_decades": 1.4}, {"celsius": 300, "log10_per_second": {"r²SCAN+rVV10": -5.6, "HSE06-D3(BJ)": -5.5, "rev-vdW-DF2": -4.4, "RPBE": -4.6}, "spread_in_decades": 1.2}, {"celsius": 400, "log10_per_second": {"r²SCAN+rVV10": -2.9, "HSE06-D3(BJ)": -2.8, "rev-vdW-DF2": -2.0, "RPBE": -2.1}, "spread_in_decades": 0.9}]}]}, "notes": ["HSE06-D3(BJ)'s exact exchange is on VASP's coarser grid (PRECFOCK = Fast). "], "states": {"about": "All of these are r²SCAN+rVV10's, unless a key names another method. An atom's number is its place in the cell, and a bonded neighbour is any atom within about 1.3 times the sum of the covalent radii, which at a saddle can be a mere contact. Energies count from the surface before the step, with any arriving gas far away. An imaginary wavenumber is from DFT's curvature along a direction that the optimiser's model gave, so its size is roughly a lower limit. Stiff vibrations are the harmonic ones above 1300 cm⁻¹, of the atoms around the reacting bonds alone. A slab's gap and edges are those of the whole thin slab at its k-points, surface states and underside included, so they aren't the material's own. Those points omit Γ, so they can overstate even the slab's gap, and serve only to compare states. Where a molecule has no bound empty level, its LUMO is a state of its box. The dipole is the whole cell's, and is positive where its positive end is on top. Bader's charges are left out where their basins were doubtful, and on a slab with covalent bonds between like atoms, where their signs can mislead. Hirshfeld's are on another scale, and are usually several times smaller. ", "in_order": [{"state": "the surface before the step", "is": "a minimum", "lengths_Å": {"Si50–Si53": 2.34}, "bonded_neighbours_Å": {"Si50": "Si53 2.34, Si42 2.38, Si41 2.38", "Si53": "Si44 2.33, Si45 2.33, Si50 2.34"}, "hirshfeld_charges_e": {"Si50": -0.08, "Si53": 0.1}, "gap_eV": {"r²SCAN+rVV10": 0.44, "HSE06-D3(BJ)": 0.8}, "band_edges_from_the_vacuum_eV": {"r²SCAN+rVV10": {"highest_filled": -5.35, "lowest_empty": -4.91}, "HSE06-D3(BJ)": {"highest_filled": -5.51, "lowest_empty": -4.71}}, "dipole_e_Å": -0.23}, {"state": "the arriving gas", "is": "a molecule of SiH₄", "lengths_Å": {"Si73–H74": 1.48}, "stiff_vibrations_per_cm": [2233, 2242, 2243, 2244], "bonded_neighbours_Å": {"Si73": "H74 1.48, H76 1.48, H75 1.48, H77 1.48", "H74": "Si73 1.48"}, "hirshfeld_charges_e": {"Si73": 0.29, "H74": -0.07}, "homo_lumo_gap_eV": {"r²SCAN+rVV10": 8.76, "HSE06-D3(BJ)": 9.01}}, {"state": "the adsorbed complex", "is": "a minimum off the path, the lowest that was found with the gas whole, which may lie at another site", "energy_eV": -0.44, "lengths_Å": {"Si73–H74": 1.47, "H76–Si49": 1.81, "Si73–Si49": 3.0}, "stiff_vibrations_per_cm": [1775, 2237, 2270, 2286], "bonded_neighbours_Å": {"Si49": "H76 1.81, Si48 2.35, Si41 2.35, Si52 2.40", "Si73": "H74 1.47, H75 1.47, H77 1.48, H76 1.56", "H74": "Si73 1.47", "H76": "Si73 1.56, Si49 1.81"}, "hirshfeld_charges_e": {"Si49": 0.09, "Si73": 0.33, "H74": -0.06, "H76": -0.06}, "gap_eV": {"r²SCAN+rVV10": 0.59, "HSE06-D3(BJ)": 0.95}, "dipole_e_Å": 0.04, "other_bonds_since_the_reactants": "Si49–H76 formed"}, {"state": "the path's start", "is": "a minimum", "energy_eV": -0.41, "lengths_Å": {"Si73–Si50": 3.65, "H74–Si53": 1.8, "Si73–H74": 1.55, "Si50–Si53": 2.4}}, {"state": "the saddle", "is": "a saddle", "energy_eV": -0.19, "lengths_Å": {"Si73–Si50": 2.8, "H74–Si53": 1.61, "Si73–H74": 1.71, "Si50–Si53": 2.39}, "angles_deg": {"H74–Si73–Si50": 81, "Si53–Si50–Si73": 65, "Si73–H74–Si53": 116, "Si50–Si53–H74": 97}, "stiff_vibrations_per_cm": [1702, 2126, 2210, 2250], "bonded_neighbours_Å": {"Si50": "Si41 2.37, Si42 2.37, Si53 2.39, Si73 2.80", "Si53": "H74 1.61, Si45 2.36, Si44 2.36, Si50 2.39, Si73 2.82", "Si73": "H76 1.48, H75 1.48, H77 1.50, H74 1.71, Si50 2.80, Si53 2.82", "H74": "Si53 1.61, Si73 1.71"}, "hirshfeld_charges_e": {"Si50": -0.06, "Si53": 0.07, "Si73": 0.3, "H74": -0.05}, "gap_eV": {"r²SCAN+rVV10": 0.61, "HSE06-D3(BJ)": 0.96}, "dipole_e_Å": -0.01}, {"state": "the path's end", "is": "a minimum", "energy_eV": -2.24, "lengths_Å": {"Si73–Si50": 2.35, "H74–Si53": 1.49, "Si73–H74": 3.91, "Si50–Si53": 2.41}, "stiff_vibrations_per_cm": [2159, 2196, 2209, 2217], "bonded_neighbours_Å": {"Si50": "Si73 2.35, Si41 2.36, Si42 2.36, Si53 2.41", "Si53": "H74 1.49, Si45 2.36, Si44 2.36, Si50 2.41", "Si73": "H77 1.48, H75 1.49, H76 1.49, Si50 2.35", "H74": "Si53 1.49"}, "hirshfeld_charges_e": {"Si50": 0.02, "Si53": 0.07, "Si73": 0.21, "H74": -0.07}, "gap_eV": {"r²SCAN+rVV10": 0.62, "HSE06-D3(BJ)": 0.97}, "dipole_e_Å": -0.13}]}, "structures": {"about": "Positions in Å of the reacting groups and the atoms that hold them, with the vacuum along +z. The slab is periodic in its plane, so two bonded atoms may be printed a cell apart. The minima and saddles are r²SCAN+rVV10's.", "the path's start": "Si41 4.25 6.80 13.76; Si42 6.80 9.35 13.75; Si44 6.64 4.09 13.73; Si45 9.50 6.94 13.73; Si50 5.87 7.73 15.25; Si53 7.50 6.09 14.62; Si73 7.72 5.69 17.65; H74 8.14 5.45 16.18; H75 6.29 5.36 17.77; H76 8.05 7.09 17.96; H77 8.59 4.72 18.36", "the saddle": "Si41 4.20 6.77 13.74; Si42 6.82 9.39 13.74; Si44 6.63 4.08 13.73; Si45 9.51 6.96 13.73; Si50 5.90 7.69 15.11; Si53 7.57 6.03 14.67; Si73 7.02 6.52 17.40; H74 7.92 5.67 16.20; H75 5.64 6.07 17.66; H76 7.44 7.89 17.73; H77 7.88 5.63 18.25", "the path's end": "Si41 4.19 6.74 13.70; Si42 6.85 9.40 13.70; Si44 6.68 4.13 13.74; Si45 9.47 6.91 13.75; Si50 5.99 7.60 14.97; Si53 7.69 5.90 14.92; Si73 5.34 8.24 17.13; H74 8.05 5.54 16.33; H75 3.90 7.95 17.33; H76 5.58 9.70 17.32; H77 6.13 7.49 18.14"}, "run_times": ["search for the step's paths with the learned potential PET-MAD and D3(BJ) (77 atoms): 2,575 s on 16 vCPUs (AMD EPYC).", "first guesses at the step's saddles with the learned potential PET-MAD and D3(BJ) (77 atoms): 199 s on 16 vCPUs (AMD EPYC).", "searches for saddles and their ends with a learned potential, and not DFT, 3 runs (77 atoms): 8 to 97 s each on one shared H100.", "turning groups about their bonds, with no energies: 3 s on 4 vCPUs (AMD EPYC).", "relaxations with a learned potential, and not DFT, 2 runs (77 atoms): 31 to 36 s each on one shared H100.", "checks of the proposed structures with the learned potential PET-MAD and D3(BJ), 2 runs (77 atoms): 20 to 139 s each on 8 vCPUs (AMD EPYC).", "r²SCAN+rVV10 relaxation in VASP, with the learned potential PET-MAD choosing the steps, 9 runs (72 to 77 atoms): 213 to 887 s each on 32 vCPUs (AMD EPYC, Intel Xeon).", "r²SCAN+rVV10 single point in VASP, after a rough start in RPBE, 12 runs (72 to 77 atoms): 527 to 1,183 s each on 32 vCPUs (AMD EPYC, Intel Xeon).", "r²SCAN+rVV10 relaxation of a molecule in VASP, with the learned potential PET-MAD choosing the steps (5 atoms): 155 s on 8 vCPUs (AMD EPYC).", "r²SCAN+rVV10 single point of a molecule in VASP, after a rough start in RPBE (5 atoms): 141 s on 8 vCPUs (AMD EPYC).", "r²SCAN+rVV10 search for saddles and their ends in VASP, with the learned potential PET-MAD choosing the steps (77 atoms): 5,601 s on 32 vCPUs (Intel Xeon).", "search for the lowest product with the learned potential PET-MAD and D3(BJ) (77 atoms): 130 s on 16 vCPUs (Intel Xeon).", "rev-vdW-DF2 single point in VASP, after a rough start in RPBE, 5 runs (72 to 77 atoms): 165 to 1,216 s each on 16 vCPUs (AMD EPYC, Intel Xeon).", "RPBE single point in VASP, after a rough start in RPBE, 5 runs (72 to 77 atoms): 117 to 545 s each on 16 vCPUs (AMD EPYC, Intel Xeon).", "HSE06-D3(BJ) single point in VASP, after a rough start in RPBE, 5 runs (72 to 77 atoms): 829 to 1,200 s each on 32 vCPUs (AMD EPYC, Intel Xeon).", "rev-vdW-DF2 single point of a molecule in VASP, after a rough start in RPBE (5 atoms): 52 s on 8 vCPUs (Intel Xeon).", "RPBE single point of a molecule in VASP, after a rough start in RPBE (5 atoms): 25 s on 8 vCPUs (AMD EPYC).", "HSE06-D3(BJ) single point of a molecule in VASP, after a rough start in RPBE (5 atoms): 36 s on 8 vCPUs (Intel Xeon).", "r²SCAN+rVV10 force constants by finite differences in VASP, 4 runs (72 to 77 atoms): 2,422 to 4,864 s each on 32 vCPUs (AMD EPYC, Intel Xeon).", "r²SCAN+rVV10 force constants by finite differences in VASP (5 atoms): 899 s on 8 vCPUs (Intel Xeon)."]}